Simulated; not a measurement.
{"formula": "Ag2F5", "space_group": "P-1", "property": "relaxed structure and formation energy", "method": {"name": "r²SCAN", "program": "dft", "known_error": "On oxides and halides in our tests, it missed measured formation enthalpies by 0.07 eV per atom and volumes by 1% on average. Its competing phases and elements may have used any of our builds. Put on one zero, their energies agreed within 0.13 meV per atom in nine of ten, but about one magnetic run in fifty ended in another state."}, "notes": ["DFT took every step of the relaxation. No distortion of lower symmetry was looked for, except any that an order of spins or orbitals brings, so the crystal may be unstable against one.", "The hull is built from a list of measured and predicted phases of these elements, in the same method. Most of those were relaxed by a learned potential and then loosely by DFT, which in a few left the potential's cell as it was.", "In our tests the cohesive energies of 22 transition metals missed by 0.4 eV per atom on average, and a compound carries its elements' errors in proportion.", "A label such as Ag1 counts that element's sites, in the structure's order.", "The formation energy is relative to fcc Ag and F₂ molecules.", "Our list of phases has no other structure of this formula, so none was compared.", "r²SCAN can choose the wrong magnetic order, or give one to a crystal that really has none."], "caution": "Some of these results are doubtful; see the notes after them.", "values": {"formation_energy_eV_per_atom": -1.251, "energy_above_hull_meV_per_atom": 0, "cohesive_energy_eV_per_atom": 2.7, "band_gap_eV": 0.43, "gap_is_direct": false, "least_direct_gap_eV": 0.53, "density_g_per_cm3": 5.29, "volume_Å3_per_atom": 13.94, "magnetic_order": "ferrimagnetic", "kind_of_order_is_decided_in_this_method": true, "net_moment_μB_per_formula_unit": 0.0, "dimensions_of_bonding": 3, "is_polar": false, "nearest_neighbours_Å": {"Ag–F": 1.91}, "neighbours": {"Ag1 and Ag5": "6 F (4 at 1.91 to 1.98 and 2 at 2.62 to 2.74 Å) [more F from 3.26 Å]", "Ag2 and Ag3": "6 F (4 at 2.03 to 2.14 and 2 at 2.58 to 2.61 Å) [more F from 2.92 Å]", "Ag4": "6 F (2 at 1.93, 2 at 1.95 and 2 at 2.76 Å) [AgF₄ square, angles 87 to 93°; 2 more F at 3.19 Å]", "Ag6": "6 F at 2.03 to 2.32 Å [AgF₆ octahedron, uneven bonds, angles 77 to 109°]", "F1": "3 Ag (1 at 1.93, 1 at 2.70 and 1 at 2.74 Å)", "F2, F3, F5, F6 and F8": "2 Ag at 1.94 to 2.16 Å (127 to 146° apart)", "F4": "3 Ag (1 at 1.95, 1 at 2.24 and 1 at 2.58 Å, the nearest two 130° apart)", "F7": "3 Ag (1 at 1.94, 1 at 2.32 and 1 at 2.62 Å, the nearest two 124° apart)", "F9": "3 Ag (1 at 1.95, 1 at 2.32 and 1 at 2.76 Å, the nearest two 116° apart)", "F10": "2 Ag at 1.91 and 2.61 Å (126° apart)"}, "shortest_distances_of_other_pairs_Å": {"Ag–Ag": 3.62}, "lowest_mixture_of_other_formulas": [{"formula": "Ag3F8", "space_group": "P2_1/c", "share_of_atoms": 0.786, "formation_energy_eV_per_atom": -1.223, "structure_is_from": "the Materials Project"}, {"formula": "AgF2", "space_group": "Pbca", "share_of_atoms": 0.214, "formation_energy_eV_per_atom": -1.328, "structure_is_from": "the Materials Project"}], "energy_above_that_mixture_meV_per_atom": -5}, "measured": ["Measured at an unlisted temperature: a = 4.999 Å, b = 7.357 Å, c = 11.087 Å, α = 90.05°, β = 90.18° and γ = 106.54° (Fischer and Müller, Zeitschrift für anorganische und allgemeine Chemie, 2002; COD 1509801). The relaxed volume is 0.1% smaller. In the measured cell, the relaxed fractional coordinates put every atom within 0.10 Å of its measured place.", "Measured: volume 13.96 Å³/atom (diffraction)."], "structure": {"cell": {"a": 4.923, "b": 7.373, "c": 11.178, "alpha": 88.72, "beta": 90.75, "gamma": 105.72}, "sites": [["Ag", "1a", 0, 0, 0], ["Ag", "1b", 0, 0, 0.5], ["Ag", "1c", 0, 0.5, 0], ["Ag", "1g", 0, 0.5, 0.5], ["Ag", "2i", 0.455, 0.2876, 0.2672], ["Ag", "2i", 0.4561, 0.7786, 0.2517], ["F", "2i", 0.0151, 0.6594, 0.6355], ["F", "2i", 0.069, 0.7766, 0.9234], ["F", "2i", 0.1164, 0.6256, 0.1599], ["F", "2i", 0.1639, 0.7304, 0.4079], ["F", "2i", 0.2103, 0.0551, 0.6595], ["F", "2i", 0.3092, 0.1677, 0.9133], ["F", "2i", 0.3439, 0.0497, 0.1845], ["F", "2i", 0.3878, 0.1457, 0.4191], ["F", "2i", 0.4414, 0.4749, 0.6483], ["F", "2i", 0.47, 0.5724, 0.8803]], "relaxed_in": "r²SCAN", "before_relaxation": {"source": "a measured one from the Crystallography Open Database", "space_group": "P-1", "cell": {"a": 4.999, "b": 7.357, "c": 11.087, "alpha": 90.05, "beta": 90.18, "gamma": 106.54}, "sites": [["Ag", "1a", 0, 0, 0], ["Ag", "1b", 0, 0, 0.5], ["Ag", "1c", 0, 0.5, 0], ["Ag", "1g", 0, 0.5, 0.5], ["Ag", "2i", 0.4598, 0.2861, 0.2685], ["Ag", "2i", 0.4649, 0.7774, 0.2521], ["F", "2i", 0.0123, 0.6565, 0.637], ["F", "2i", 0.0734, 0.785, 0.9224], ["F", "2i", 0.1291, 0.6265, 0.1591], ["F", "2i", 0.165, 0.7268, 0.4112], ["F", "2i", 0.201, 0.0571, 0.6613], ["F", "2i", 0.3011, 0.1725, 0.9199], ["F", "2i", 0.3531, 0.0509, 0.1823], ["F", "2i", 0.3876, 0.1451, 0.417], ["F", "2i", 0.441, 0.479, 0.6437], ["F", "2i", 0.465, 0.5733, 0.8762]]}}, "notes_on_the_results": {"notes": ["Through its 6 F, each Ag shares edges with 0 to 2 Ag, and corners with 6 to 9 Ag (Ag–F–Ag 108 to 146°).", "Started from a learned potential's guess instead, DFT ends with 10 of the 28 atoms over 0.15 Å from the places that are given, by up to 0.23 Å for F. That is 46 meV higher for all 28 atoms together, though on another k-mesh.", "Its opposed Ag moments are equal, as in an antiferromagnet, and it counts as ferrimagnetic only because no symmetry relates their sites.", "Against the structure on which the magnetic orders were first compared, the lowest one's relaxation strains the crystal by up to 1.1% and shifts atoms by up to 0.15 Å.", "The band gap is indirect, from Γ to the zone-boundary point k = (−0.5, 0.5, 0.5). Both edges of the gap belong to the spin of the positive moments. The least direct gap within one spin lies at the zone-boundary point k = (−0.5, 0.5, 0.5). Here k is in the reciprocal axes of the conventional cell.", "Without a U, the gap in r²SCAN of a compound with moments on an open d shell can be several times too narrow."]}, "run_times": {"relaxation_and_ground_state": ["The learned potential PET-MAD, first guess at the structure, which DFT may not use (28 atoms): 12 s on 4 vCPUs (AMD EPYC).", "r²SCAN single point, 23 runs (spin-polarised): from 21 s (28 atoms, 48 k-points, light settings) to 7.9 min (56 atoms, 48 k-points, light settings) on 16 vCPUs, summing to 43 min.", "r²SCAN relaxation, 7 runs: from 21 s (28 atoms, 40 k-points, 7 steps) to 2.6 min (56 atoms, 36 k-points, spin-polarised, 9 steps) on 16 vCPUs (AMD EPYC), summing to 10 min.", "r²SCAN single point, 28 runs: from 9 s (28 atoms, 48 k-points, light settings) to 2.5 min (56 atoms, 120 k-points, spin-polarised) on 16 vCPUs, summing to 17 min.", "r²SCAN single point with band energies, 2 runs (28 atoms, 240 k-points, spin-polarised): 1.7 min (bands at 60 k-points) and 2.0 min (bands at 213 k-points) on 16 vCPUs (AMD EPYC).", "Together these used 20 vCPU-hours."]}}